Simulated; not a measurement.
{"formula": "NiTeSe", "space_group": "Pmn2_1", "property": "plasma frequency and Fermi velocity", "method": {"name": "r²SCAN", "program": "The DFT code and BoltzTraP2 26.3.1", "known_error": "In our tests on 28 metals, its plasma frequencies missed the measured ones by 13% in the median and were mostly too high, most of all in the magnets Fe and FeSn, at 1.7 and 2.6 times the measured."}, "notes": ["BoltzTraP2 interpolated the bands from 605 irreducible k-points. The sums over the Fermi surface are at 300 K, without spin–orbit coupling, averaged over magnetic domains. The plasma frequency is Drude's, unscreened. All electrons are taken to have one mean free path λ, which isn't calculated. Correlations that make electrons heavier are left out.", "These are the figures of the magnetic order that is given, and can change much with that order.", "The remaining notes are on the crystal's structure and ground state.", "A non-collinear magnetic order, of which none was calculated, may be lower."], "caution": "Some of these results are doubtful; see the notes after them.", "values": {"plasma_frequency_eV": 0.48, "rms_fermi_velocity_1e5_m_per_s": 1.74, "resistivity_times_mean_free_path_1e-16_ohm_m2": 397, "lowest_plasma_frequency_eV": 0.43, "highest_plasma_frequency_eV": 0.52, "resistivity_times_mean_free_path_along_best_axis_1e-16_ohm_m2": 358, "resistivity_times_mean_free_path_along_worst_axis_1e-16_ohm_m2": 449}, "structure": {"cell": {"a": 3.876, "b": 5.199, "c": 6.267}, "sites": [["Ni", "2a", 0, 0.2345, 0], ["Te", "2a", 0, 0.4526, 0.3785], ["Se", "2a", 0, 0.0467, 0.6249]], "relaxed_in": "r²SCAN", "starting_structure": "a calculated one from the Alexandria database"}, "ground_state": {"method": "r²SCAN", "program": "dft", "energy_above_hull_meV_per_atom": 47, "magnetic_order": "antiferromagnetic"}, "notes_on_the_results": {"notes": ["The plasma frequency is 0.52 eV along a, 0.50 along b and 0.43 along c, with a root mean square of 0.48. On their own k-mesh, these sums have 0.062 states per eV and atom at the Fermi level.", "The resistivity times λ is 358 × 10⁻¹⁶ Ω m² along a, 395 along b and 449 along c, with a harmonic mean of 397.", "In this method it has few carriers, whose number rests on a slight overlap of the bands, so these figures are only rough.", "The remaining notes are on the crystal's structure and ground state.", "Another structure of this formula, one from the Materials Project in space group P3m1, lies 39 meV per atom below the crystal.", "Only some starts reach its moments, and DFT often gives such a metal moments that the real one lacks, so this one's may not be real.", "In its magnetic order, a distortion strains the crystal by up to 0.5% and shifts atoms by up to 0.05 Å, which is averaged out in the structure that is given.", "The ground state's bands, in r²SCAN, touch or overlap only slightly, and that functional can close a real gap.", "Spin–orbit coupling takes the ground state's density of states at the Fermi level from 0.07 to 0.11 per eV per atom."]}, "run_times": {"this_property": ["r²SCAN single point with band energies, 6 runs (12 atoms, 384 k-points, spin-polarised): from 2.0 min (bands at 91 k-points) to 4.7 min (bands at 303 k-points) on 16 vCPUs (Intel Xeon), summing to 17 min.", "BoltzTraP2, band interpolation and Boltzmann transport, 3 runs (12 atoms, 12 bands): from 4 s (91 irreducible k-points) to 6 s (605 irreducible k-points) on 4 vCPUs (AMD EPYC), summing to 14 s.", "Together these used 4.6 vCPU-hours."]}}